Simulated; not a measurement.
{"formula": "C8H17B10NO", "space_group": "P2_1", "property": "Bader charges", "method": {"name": "r²SCAN+rVV10, with Bader's analysis of the density", "program": "our DFT code", "known_error": "In our tests on over 100 crystals, our DFT code's and VASP's mean charges of an element differed by 0.01 e in the median, and by about 0.3 e at most, in perchlorates, where our DFT code's match a calculation with all the electrons."}, "notes": ["Sites are numbered by element in the order of the structure's list, and are given only where an element's atoms differ by 0.05 e or more.", "A Bader charge is not an oxidation state: in a salt it's usually smaller, and in an alloy it also counts how the atoms share the space.", "Our own script averages the atoms' charges, and gives any maximum of the density on a bond between two like atoms of a non-metal or metalloid to those atoms.", "The remaining notes are on the crystal's structure and ground state.", "In a crystal of molecules, the gap in r²SCAN+rVV10 was typically 35 to 45% narrower than by G₀W₀ in our tests."], "structure": {"cell": {"a": 10.145, "b": 6.714, "c": 10.134, "beta": 105.16}, "sites": [["C", "2a", 0.0011, 0, 0.1188], ["C", "2a", 0.1099, 0.9465, 0.2527], ["C", "2a", 0.14, 0.4259, 0.8825], ["C", "2a", 0.234, 0.5563, 0.8509], ["C", "2a", 0.2947, 0.1692, 0.9151], ["C", "2a", 0.316, 0.7279, 0.3867], ["C", "2a", 0.3627, 0.4863, 0.8507], ["C", "2a", 0.394, 0.2879, 0.8833], ["H", "2a", 0.0037, 0.6625, 0.8834], ["H", "2a", 0.0544, 0.3246, 0.6185], ["H", "2a", 0.0431, 0.2381, 0.372], ["H", "2a", 0.0783, 0.0481, 0.9657], ["H", "2a", 0.1044, 0.5667, 0.233], ["H", "2a", 0.1529, 0.9885, 0.6397], ["H", "2a", 0.193, 0.5599, 0.5404], ["H", "2a", 0.2048, 0.7096, 0.8249], ["H", "2a", 0.2516, 0.2385, 0.2182], ["H", "2a", 0.2882, 0.8124, 0.1375], ["H", "2a", 0.3151, 0.0136, 0.9426], ["H", "2a", 0.3482, 0.2539, 0.5358], ["H", "2a", 0.381, 0.6005, 0.3854], ["H", "2a", 0.4358, 0.8227, 0.6283], ["H", "2a", 0.437, 0.5845, 0.8247], ["H", "2a", 0.4926, 0.2257, 0.8836], ["H", "2a", 0.4988, 0.9746, 0.3778], ["B", "2a", 0.062, 0.8571, 0.3918], ["B", "2a", 0.1214, 0.104, 0.3874], ["B", "2a", 0.1493, 0.7063, 0.3003], ["B", "2a", 0.1824, 0.9564, 0.5358], ["B", "2a", 0.2004, 0.7091, 0.481], ["B", "2a", 0.2467, 0.1059, 0.2941], ["B", "2a", 0.2641, 0.86, 0.2407], ["B", "2a", 0.2966, 0.1111, 0.4752], ["B", "2a", 0.3453, 0.8666, 0.5325], ["B", "2a", 0.3845, 0.9587, 0.3835], ["O", "2a", 0.0391, 0.9314, 0.0035], ["N", "2a", 0.1705, 0.2352, 0.9144]], "relaxed_in": "r²SCAN+rVV10", "starting_structure": "a measured one from the Crystallography Open Database"}, "values": {"mean_charges_e": {"C": -0.27, "H": -0.29, "B": 0.95, "O": -1.19, "N": -1.32}, "charges_of_unlike_sites_e": {"C1": 0.62, "C2": -1.87, "C3": 0.57, "C4": -0.02, "C5": 0.56, "C6": -1.95, "C7": -0.03, "C8": -0.03, "H1": 0.1, "H2": -0.59, "H3": -0.6, "H4": 0.62, "H5": -0.58, "H6": -0.6, "H7": -0.59, "H8": 0.07, "H9": -0.6, "H10": -0.6, "H11": 0.06, "H12": -0.6, "H13": 0.14, "H14": -0.61, "H15": 0.07, "H16": 0.07, "H17": -0.6, "B1": 0.91, "B2": 0.91, "B3": 1.37, "B4": 0.65, "B5": 0.95, "B6": 0.9, "B7": 1.37, "B8": 0.64, "B9": 0.89, "B10": 0.92}, "mean_basin_volumes_Å3": {"C": 10.4, "H": 8.9, "B": 5.6, "O": 15.7, "N": 14.5}}, "ground_state": {"method": "r²SCAN+rVV10", "program": "our DFT code", "energy_above_hull_meV_per_atom": 236, "magnetic_order": "none"}, "notes_on_the_results": {"notes": ["The basins leave out 4% of the cell, where the density is under 0.001 electrons per bohr³."]}, "run_times": {"this_property": ["Our DFT code, r²SCAN+rVV10 single point with Bader charges (74 atoms, 54 k-points): 99 s on 16 vCPUs (Intel Xeon)."]}}